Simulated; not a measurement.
{"material": "amorphous Be₀.₆Zr₀.₄O₁.₄ on 4H-SiC", "family": "amorphous insulators on GaN and silicon carbide", "design": {"channel": "4H-SiC", "host": "Be", "guest": "Zr", "share": 0.4, "nitrogen": 0}, "what": "one cell of amorphous Be₀.₆Zr₀.₄O₁.₄", "formula": "Be30Zr20O70", "method": "Quenched from the melt with the learned potential PET-MAD, which also gave the vibrations, and relaxed with its cell in r²SCAN (our DFT code). The gap with vibrations is from one snapshot, so its difference from the gap at rest is noisy. A gap is at Γ. It passes over one filled level for every 20 anions, and up to as many empty ones that are spread over fewer than ten atoms. The optical permittivity is from r²SCAN in VASP.", "check_against_measurements": {"summary": "Barriers for holes were compared with 18 photoemission values from three groups, mostly of simple oxides on GaN. A change of insulator within one group's values was 0.63 eV off, against 1.03 eV for predicting no change, but among the metal oxides alone it was hardly better than predicting no change. Barriers for electrons failed the same check (1.6 eV off, no better than no change), and oxynitrides, the interface's own dipole and the other properties are unchecked.", "properties": {"barrier for holes": {"bar": "missed, with an error in a change of 0.63 eV, where 0.5 was allowed and predicting no change gives 1.03", "least_change_taken_as_resolved": "0.65 eV"}}, "failed": {"barrier for electrons": "an error in a change of 1.63 eV, against a bar of 0.50 and 1.60 for predicting no change"}}, "known_limit": "Against 12 measured cases on GaN and SiC, ten of this method's conduction edges were within about 0.8 eV, as often high as low. MgO's was about 3 eV too low, and that of an oxide of Al and Ti 1.5 eV too high. So a change in the barrier for electrons between insulators was no better than predicting none.", "caveats": ["By our own rule, a cell is partly crystallised if its cations' strongest Bragg peak is over half a perfect crystal's. Glassy ones have 0.15 to 0.4 of it, and some lie between.", "The hybrid's gaps of these glasses can miss those of real films by about 2 eV either way. Silica's is 9.9 eV against a measured 8.9 (Afanas'ev and Stesmans, 2000), and MgO's barriers on GaN are 2.3 eV for holes and 0.1 for electrons, against a measured 1.2 and 2.8 (Supardan and colleagues, 2019)."], "quench_ps": 15.0, "partly_crystallised": false, "density_g_cm3": 3.948, "optical_permittivity_zz": 3.57, "gap_ev": {"r2scan": 4.303, "hse06": 5.42, "dielectric_dependent_pbe0": 6.488, "dielectric_dependent_pbe0_with_vibrations": 6.118}, "cations": {"Be": {"anions_around": 3.467, "median_bond_angstrom": 1.591}, "Zr": {"anions_around": 6.6, "median_bond_angstrom": 2.163}}, "largest_force_left_ev_angstrom": 0.052, "structure_from_learned_potential": {"lattice_angstrom": [[11.086, 0.0, 0.0], [0.0, 11.086, 0.0], [0.0, 0.0, 11.086]], "sites_fractional": [["O", 0.6313, 0.0966, 0.1729], ["O", 0.9429, 0.6003, 0.5144], ["O", 0.7176, 0.3058, 0.8011], ["O", 0.5829, 0.7173, 0.9754], ["Be", 0.335, 0.4843, 0.9226], ["O", 0.1946, 0.0617, 0.2114], ["Be", 0.3823, 0.4574, 0.3197], ["O", 0.3594, 0.2736, 0.6279], ["Be", 0.7022, 0.787, 0.9383], ["O", 0.1854, 0.1041, 0.5653], ["O", 0.6782, 0.5468, 0.3568], ["O", 0.1226, 0.3153, 0.0987], ["Be", 0.5222, 0.7326, 0.6261], ["O", 0.2853, 0.9679, 0.4093], ["Be", 0.6203, 0.2448, 0.182], ["O", 0.3773, 0.0428, 0.7534], ["Be", 0.486, 0.3138, 0.9944], ["Be", 0.6911, 0.6039, 0.0145], ["Be", 0.6145, 0.2071, 0.8051], ["Be", 0.405, 0.0567, 0.3742], ["Zr", 0.0243, 0.7684, 0.5812], ["Zr", 0.2628, 0.2228, 0.1657], ["Zr", 0.8382, 0.5267, 0.2376], ["Be", 0.176, 0.7487, 0.2992], ["O", 0.0822, 0.8832, 0.2701], ["Be", 0.6077, 0.9934, 0.2673], ["Zr", 0.5505, 0.0964, 0.0067], ["O", 0.3745, 0.6165, 0.8598], ["Be", 0.4199, 0.7014, 0.2294], ["O", 0.9304, 0.8287, 0.7311], ["O", 0.0436, 0.7016, 0.9287], ["Be", 0.3675, 0.8803, 0.3312], ["O", 0.1452, 0.6813, 0.1738], ["O", 0.4706, 0.9359, 0.9661], ["Zr", 0.2813, 0.6967, 0.712], ["O", 0.6347, 0.29, 0.0391], ["Zr", 0.9023, 0.5613, 0.8993], ["Be", 0.7297, 0.0073, 0.7741], ["O", 0.1007, 0.2301, 0.3463], ["O", 0.893, 0.3967, 0.6057], ["O", 0.835, 0.8181, 0.5143], ["O", 0.6011, 0.3103, 0.3046], ["Zr", 0.8972, 0.8877, 0.2372], ["Be", 0.3752, 0.9426, 0.8577], ["O", 0.6706, 0.9525, 0.6426], ["O", 0.4275, 0.2136, 0.0876], ["O", 0.0465, 0.0094, 0.8516], ["O", 0.1452, 0.3571, 0.5566], ["O", 0.6269, 0.7203, 0.5428], ["O", 0.9305, 0.1851, 0.5307], ["O", 0.1353, 0.2279, 0.7459], ["Be", 0.5941, 0.063, 0.5861], ["Zr", 0.694, 0.7353, 0.3807], ["O", 0.4453, 0.5511, 0.2312], ["O", 0.4073, 0.417, 0.4488], ["O", 0.3201, 0.7575, 0.3122], ["O", 0.3074, 0.5223, 0.6489], ["O", 0.721, 0.9215, 0.3274], ["O", 0.9422, 0.509, 0.0868], ["Zr", 0.8235, 0.011, 0.495], ["Zr", 0.3224, 0.9636, 0.5957], ["Be", 0.4818, 0.8073, 0.0229], ["Zr", 0.7636, 0.2683, 0.6269], ["O", 0.0104, 0.9632, 0.5388], ["Zr", 0.9941, 0.3392, 0.4423], ["O", 0.4014, 0.7917, 0.6047], ["Be", 0.1465, 0.0306, 0.9509], ["O", 0.1834, 0.8494, 0.6395], ["O", 0.2205, 0.1442, 0.9667], ["O", 0.4855, 0.2331, 0.8682], ["O", 0.8299, 0.6102, 0.7226], ["O", 0.6898, 0.1326, 0.4908], ["O", 0.2492, 0.5411, 0.0321], ["O", 0.8062, 0.7096, 0.9816], ["Zr", 0.5041, 0.2551, 0.4611], ["O", 0.0044, 0.4366, 0.8361], ["Be", 0.3491, 0.4133, 0.5752], ["Be", 0.5872, 0.5814, 0.2401], ["Be", 0.3741, 0.4863, 0.1213], ["Zr", 0.2232, 0.7273, 0.0122], ["O", 0.8331, 0.377, 0.3458], ["O", 0.7328, 0.4971, 0.9305], ["O", 0.2894, 0.4079, 0.2254], ["Be", 0.5073, 0.6645, 0.8615], ["Zr", 0.1417, 0.4398, 0.7226], ["O", 0.2551, 0.3826, 0.8552], ["Be", 0.8791, 0.5335, 0.6163], ["O", 0.6626, 0.0875, 0.8683], ["Be", 0.6895, 0.3982, 0.3856], ["O", 0.7505, 0.8799, 0.8495], ["O", 0.5741, 0.7093, 0.7511], ["O", 0.2917, 0.8302, 0.8544], ["Be", 0.4348, 0.189, 0.7332], ["Zr", 0.1186, 0.4824, 0.1498], ["O", 0.8409, 0.0837, 0.7021], ["Be", 0.701, 0.3622, 0.9308], ["O", 0.4686, 0.0591, 0.5107], ["O", 0.3793, 0.1895, 0.3384], ["Zr", 0.1105, 0.0557, 0.386], ["O", 0.9231, 0.0382, 0.3373], ["O", 0.0343, 0.4961, 0.3207], ["Zr", 0.0269, 0.0835, 0.6861], ["O", 0.6855, 0.5545, 0.1418], ["Be", 0.0331, 0.6032, 0.4106], ["O", 0.8859, 0.931, 0.0718], ["O", 0.1108, 0.7135, 0.4222], ["O", 0.4754, 0.9605, 0.2937], ["Be", 0.2181, 0.2363, 0.6126], ["O", 0.3828, 0.7525, 0.0956], ["Be", 0.2062, 0.2484, 0.8743], ["Be", 0.1451, 0.9461, 0.1624], ["O", 0.1098, 0.6309, 0.6957], ["O", 0.1386, 0.9093, 0.0306], ["O", 0.5631, 0.729, 0.2616], ["Zr", 0.9508, 0.8565, 0.9162], ["O", 0.8557, 0.7086, 0.2802], ["O", 0.4399, 0.4408, 0.0077], ["O", 0.5709, 0.1809, 0.6688], ["O", 0.6526, 0.3654, 0.5215], ["Zr", 0.7475, 0.7754, 0.6834]]}, "structure_after_r2scan": {"lattice_angstrom": [[10.977, -0.04, -0.233], [-0.04, 11.08, 0.245], [-0.233, 0.245, 11.128]], "sites_fractional": [["O", 0.6307, 0.0972, 0.1768], ["O", 0.9308, 0.605, 0.5008], ["O", 0.7246, 0.308, 0.8018], ["O", 0.5803, 0.7175, 0.9729], ["Be", 0.3308, 0.4841, 0.9193], ["O", 0.1924, 0.0661, 0.2134], ["Be", 0.3879, 0.4581, 0.3168], ["O", 0.3583, 0.2679, 0.6288], ["Be", 0.6998, 0.7865, 0.9349], ["O", 0.1835, 0.1, 0.5665], ["O", 0.6835, 0.5463, 0.3548], ["O", 0.1219, 0.3161, 0.1], ["Be", 0.52, 0.728, 0.6267], ["O", 0.2833, 0.9619, 0.4148], ["Be", 0.6088, 0.246, 0.1823], ["O", 0.3796, 0.04, 0.7571], ["Be", 0.489, 0.3152, 0.9928], ["Be", 0.6968, 0.6018, 0.0096], ["Be", 0.6199, 0.2098, 0.8046], ["Be", 0.4029, 0.0564, 0.3816], ["Zr", 0.0165, 0.7675, 0.5805], ["Zr", 0.2693, 0.2228, 0.1613], ["Zr", 0.8423, 0.5315, 0.2362], ["Be", 0.193, 0.7285, 0.3125], ["O", 0.07, 0.8908, 0.2709], ["Be", 0.6029, 0.9939, 0.2715], ["Zr", 0.5559, 0.0982, 0.0052], ["O", 0.3822, 0.6053, 0.847], ["Be", 0.4277, 0.7038, 0.2324], ["O", 0.9314, 0.8395, 0.7282], ["O", 0.0413, 0.7061, 0.932], ["Be", 0.3703, 0.8767, 0.345], ["O", 0.1558, 0.6772, 0.1853], ["O", 0.4752, 0.937, 0.9716], ["Zr", 0.2757, 0.6872, 0.7105], ["O", 0.6377, 0.2922, 0.0374], ["Zr", 0.906, 0.5617, 0.8958], ["Be", 0.7292, 0.01, 0.7755], ["O", 0.0957, 0.23, 0.3481], ["O", 0.9151, 0.399, 0.6133], ["O", 0.8298, 0.8199, 0.5146], ["O", 0.594, 0.3133, 0.3031], ["Zr", 0.8887, 0.8962, 0.2315], ["Be", 0.378, 0.9379, 0.8616], ["O", 0.6684, 0.9541, 0.6452], ["O", 0.4352, 0.2131, 0.0887], ["O", 0.0513, 0.008, 0.8543], ["O", 0.159, 0.3564, 0.5493], ["O", 0.6188, 0.7241, 0.5392], ["O", 0.9254, 0.1866, 0.5309], ["O", 0.1319, 0.2238, 0.7412], ["Be", 0.5944, 0.0653, 0.5877], ["Zr", 0.6999, 0.7292, 0.3859], ["O", 0.4501, 0.5534, 0.2288], ["O", 0.4, 0.4175, 0.4489], ["O", 0.334, 0.7501, 0.3239], ["O", 0.2897, 0.5205, 0.6403], ["O", 0.7188, 0.9223, 0.3293], ["O", 0.9432, 0.5122, 0.0888], ["Zr", 0.8177, 0.0158, 0.4792], ["Zr", 0.3199, 0.9615, 0.6021], ["Be", 0.483, 0.8041, 0.0238], ["Zr", 0.7718, 0.2684, 0.6313], ["O", 0.0042, 0.9638, 0.5318], ["Zr", 0.9971, 0.337, 0.4387], ["O", 0.3971, 0.7881, 0.611], ["Be", 0.149, 0.0322, 0.9558], ["O", 0.1775, 0.8475, 0.6435], ["O", 0.2212, 0.1475, 0.9696], ["O", 0.4896, 0.2343, 0.8656], ["O", 0.8373, 0.6143, 0.7123], ["O", 0.6838, 0.1339, 0.4893], ["O", 0.2453, 0.5467, 0.0262], ["O", 0.8054, 0.7057, 0.976], ["Zr", 0.5003, 0.2593, 0.4665], ["O", 0.0043, 0.4336, 0.8462], ["Be", 0.3178, 0.4083, 0.563], ["Be", 0.5929, 0.585, 0.2348], ["Be", 0.3765, 0.4885, 0.119], ["Zr", 0.2193, 0.7338, 0.0197], ["O", 0.8338, 0.3763, 0.3424], ["O", 0.7335, 0.4982, 0.9262], ["O", 0.2964, 0.4065, 0.2213], ["Be", 0.511, 0.6603, 0.8588], ["Zr", 0.1264, 0.4337, 0.7173], ["O", 0.2483, 0.383, 0.8523], ["Be", 0.8821, 0.5354, 0.6108], ["O", 0.6668, 0.0873, 0.8705], ["Be", 0.6908, 0.3951, 0.38], ["O", 0.7524, 0.8808, 0.8478], ["O", 0.5822, 0.7048, 0.7511], ["O", 0.2966, 0.8227, 0.8606], ["Be", 0.4362, 0.1879, 0.7324], ["Zr", 0.1216, 0.4801, 0.1505], ["O", 0.841, 0.0881, 0.7089], ["Be", 0.7047, 0.3626, 0.9294], ["O", 0.4635, 0.0617, 0.5184], ["O", 0.3777, 0.1893, 0.3389], ["Zr", 0.1077, 0.054, 0.3835], ["O", 0.9163, 0.0486, 0.3294], ["O", 0.0382, 0.4991, 0.3234], ["Zr", 0.0237, 0.0724, 0.6839], ["O", 0.6863, 0.554, 0.138], ["Be", 0.0317, 0.6062, 0.4097], ["O", 0.8801, 0.9335, 0.0633], ["O", 0.1172, 0.7111, 0.4298], ["O", 0.4736, 0.9618, 0.3068], ["Be", 0.2176, 0.2299, 0.616], ["O", 0.3843, 0.7553, 0.1007], ["Be", 0.203, 0.2478, 0.8709], ["Be", 0.1417, 0.9496, 0.1683], ["O", 0.0966, 0.6265, 0.6987], ["O", 0.144, 0.9116, 0.0393], ["O", 0.5734, 0.732, 0.2547], ["Zr", 0.9464, 0.8602, 0.9145], ["O", 0.8563, 0.715, 0.2754], ["O", 0.4358, 0.4385, 0.0093], ["O", 0.5761, 0.1832, 0.6687], ["O", 0.6611, 0.3648, 0.5182], ["Zr", 0.7449, 0.7809, 0.6823]]}, "run_times": ["r²SCAN and HSE06 on the channel's crystal in our DFT code (8 atoms): 8 s on 16 vCPUs (Intel Xeon).", "melt, quench and vibrations of the glass with PET-MAD, 6 runs (120 atoms): 2,564 to 3,360 s each on 4 vCPUs (AMD EPYC).", "r²SCAN relaxation of the glass in our DFT code, 6 runs (120 atoms): 174 to 343 s each on 16 vCPUs (AMD EPYC, Intel Xeon).", "levels of the glass in our DFT code, once with HSE06 and twice with dielectric-dependent PBE0, 6 runs (120 atoms): 174 to 747 s each on 16 vCPUs (AMD EPYC, Intel Xeon).", "melt and quench of the insulator on the channel with PET-MAD, 10 runs (288 atoms): 1,456 to 3,113 s each on 16 vCPUs (AMD EPYC).", "r²SCAN relaxation of the stack in our DFT code, 10 runs (384 atoms): 166 to 256 s each on 16 vCPUs (AMD EPYC, Intel Xeon)."]}